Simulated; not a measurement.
{"film": "organosilicate glass (SiCOH) with one methyl group to each Si", "guest": "Ta", "charge": "0", "method": "Plane-wave PAW DFT in our DFT code, at Γ, in fixed periodic cells with one added atom of the guest. Many starts were proposed by a learned potential, and r²SCAN found every structure here, with a cutoff of 330 eV, coarse grids and a held total spin. Energies are single points at those structures, with a free spin and the program's search for lower electronic states, in r²SCAN, r²SCAN+rVV10 and PBEsol at 570 eV, and in HSE06 and DD-PBE0 at 510 eV. (The cutoffs are smooth, and the program's warnings quote their upper ends, 10% higher.) Another method may prefer another site, spin or path than r²SCAN's. DD-PBE0 is PBE0 with 1/ε∞ of exact exchange, here 0.47. A full shell with a wide gap was tested for a magnetic state only in r²SCAN. There is no spin–orbit coupling, and no thermal or zero-point term. A cell's highest filled and lowest empty Kohn–Sham levels are given where they lie at the guest, shifted for its images, which can put them outside the gap.", "cells": "The film is modelled by 5 periodic cells, with no surface, which were chosen from 12 for a low energy and a wide gap. Each was built from chosen groups, with no dangling bond, by Wooten, Winer and Weaire's bond switching on our own rough springs, at a chosen 1.3 g/cm³, so its chemistry is assumed, and a deposited film has more defects. The learned potential PET-MAD-S 1.6 then relaxed each, with or without a brief anneal, and kept whichever of 70 or more local disturbances lowered it, and r²SCAN+rVV10 relaxed it to zero stress. This record uses 3 of them.", "check_against_measurements": "This film and charge haven't been checked. In the method's main check, which it missed, singly charged ions' barriers in SiO₂ and As₂Se₃ were about a quarter too low. Six looser comparisons were from 56% too low to 31% too high, and four disputed or doubtful measurements were missed by factors of 2 to 9.", "known_errors": "Cells' barriers scatter by a median 21% of their mean. A missed chain leaves a barrier too high, and a missed site too low. Searched twice as hard from another seed, 11 barriers under 2.8 eV moved by a mean of 7% (37% at worst). Higher ones are usually too high: 11 moved by a mean of 12% (39% at worst), mostly downwards. The RPA, at r²SCAN's structures, differed from 113 full shells' barriers by a mean of 4%, and VASP's r²SCAN from 14 barriers by 1%. In cells four times as large, 9 barriers at charge +1 moved by a mean of 1.4%, and 3 other saddles weren't found again. Real films have rarer and deeper traps, and other defects, than a few small cells do.", "film_alone": {"atoms_in_a_cell": {"Si": 22, "C": 22, "O": 33, "H": 66}, "density_g_per_cm3": 1.5, "r²SCAN_permittivity_at_Γ_as_a_median_of_three_cells": {"static": 3.07, "optical": 2.14}, "gap_at_Γ_eV": {"r²SCAN": 6.06, "r²SCAN+rVV10": 5.91, "PBEsol": 5.47, "HSE06": 6.88, "DD-PBE0": 9.55}}, "definitions": "A cell's barrier is the highest top on the lowest chain of hops found that takes the guest from its lowest site to a site at least 10 Å away, and counts from the lowest site. The search, in r²SCAN, pulled the guest from the low sites in many directions, ran elastic bands between some of them, converged the saddles that mattered, and relaxed to both sides of each. The other methods were run only at the first site and r²SCAN's one or two highest tops, so they can miss their own highest. It's that atom's own barrier, with no field and no other defect. The charge is the whole cell's, and the barrier has no correction for its images. The film's strain energy is that of its atoms as they stand, with the guest taken away, over the untouched film. Its lasting change compares the last site with the first, each emptied and relaxed. Two of the film's atoms count as bonded up to 0.33 Å over their covalent radii's sum, unless both are Si, Ge, B or P and they share two or more N, O or C neighbours. A bond is listed as broken or made only if their distance also changes by over 0.5 Å, and a metal's contacts with metals, Si or Ge aren't listed.", "this_charge's_mean_energy_over_the_stablest_at_mid-gap_eV": {"r²SCAN": 0.25, "HSE06": 0.38}, "mean_barrier_eV": {"r²SCAN": 4.95, "r²SCAN+rVV10": 4.87, "PBEsol": 4.7, "HSE06": 5.2, "DD-PBE0": 5.31}, "methods_spread_percent_of_r²SCAN's": 12, "methods_agree_on_the_cells'_order": false, "rates": {"about": "log₁₀ of the rate a second of such a move, from each method's mean barrier, with an assumed prefactor of 10¹³ a second, no field, and the film and the charge unchanged. An error of 0.2 eV is 1.5 powers of ten at 400 °C.", "100 °C": {"r²SCAN": -53.9, "r²SCAN+rVV10": -52.8, "PBEsol": -50.5, "HSE06": -57.2, "DD-PBE0": -58.7, "r²SCAN's_slowest_and_fastest_cells": [-54.5, -52.8]}, "400 °C": {"r²SCAN": -24.1, "r²SCAN+rVV10": -23.5, "PBEsol": -22.2, "HSE06": -25.9, "DD-PBE0": -26.8, "r²SCAN's_slowest_and_fastest_cells": [-24.4, -23.5]}}, "by_cell": {"cell 1": {"search": "340 pulls (111 of them drawing together atoms of the film that had lost a bond) and 8 bands met 317 sites and 7 converged saddles, in 27,617 force calls, of which the last 8,002 gained little or nothing. It had gone on from a lower site that was found after it first ended.", "barrier_eV": {"r²SCAN": 4.87, "r²SCAN+rVV10": 4.76, "PBEsol": 4.43, "HSE06": 5.23, "DD-PBE0": 5.46}, "r²SCAN": {"lowest_site": {"film's_bonds_changed": {"broken": {"Si–O": 1, "C–H": 3}, "made": {"Si–C": 1, "C–H": 1}}, "neighbours_Å": "H 1.75, H 1.79, O 1.85, O 2.21, C 2.25", "guest's_Bader_charge_e": 2.1, "cell's_moment_μB": 1.0, "guest's_Hirshfeld_moment_μB": 0.84, "highest_filled_level": {"over_the_film's_valence_edge_eV": 3.66, "share_on_the_guest": 0.61}, "lowest_empty_level": {"over_the_film's_valence_edge_eV": 5.74, "share_on_the_guest": 0.47}, "film's_strain_energy_eV": 11.95, "atoms_within_3.6_Å_of_the_guest_xyz": "H 0.17 -1.64 -0.59; H 0.58 -0.75 1.51; O 1.40 0.82 -0.88; O -1.51 0.62 1.49; C -1.95 0.45 -1.03; H -2.45 -0.48 -1.30; H -1.82 1.05 -1.94; Si -2.66 1.28 0.40; H -1.82 -2.17 1.16; H -0.49 -2.01 -2.65; Si 2.36 1.87 -1.71; O 0.18 3.47 0.36; Si -1.48 0.61 3.15"}, "highest_top": {"distance_from_the_lowest_site_Å": 9.1, "film's_bonds_changed_since_then": {"broken": {"Si–C": 1, "C–H": 1}, "made": {"Si–O": 1, "C–H": 1}}, "neighbours_Å": "H 1.71, H 1.73, H 2.09, O 2.15, O 2.17, C 2.27, O 2.29", "guest's_Bader_charge_e": 1.86, "cell's_moment_μB": 1.0, "guest's_Hirshfeld_moment_μB": 0.75, "lowest_empty_level": {"over_the_film's_valence_edge_eV": 4.63, "share_on_the_guest": 0.45}, "film's_strain_energy_eV": 12.43, "atoms_within_3.6_Å_of_the_guest_xyz": "H -1.37 1.02 -0.04; H -0.50 0.59 -1.55; H 0.09 2.08 0.23; O 0.35 -1.96 0.81; O 1.61 -0.19 -1.45; C -1.65 -1.38 -0.73; O -1.45 -0.61 1.67; C 0.76 2.41 -0.63; Si -1.41 -2.11 0.92; Si 1.13 1.34 -2.10; H -1.38 -1.95 -1.61; H -2.61 -0.90 -0.85; H 2.77 -0.26 1.49; H 0.44 0.98 3.05; H -2.35 1.66 -1.48; H 1.66 2.83 -0.16; Si 1.91 -2.50 0.94; H 0.14 3.23 -1.01; Si 2.27 -1.66 -1.95; Si -1.91 0.46 2.83; O 2.45 -2.52 -0.60"}, "hops": [{"top_eV": 3.43, "top_is": "the highest point of a pull or a band, as no saddle converged", "neighbours_at_the_top_Å": "H 1.76, H 1.86, H 2.02, O 2.21", "next_site_eV": 0.42, "neighbours_there_Å": "H 1.75, H 1.76, O 1.88, C 2.18, O 2.50", "guest_moves_Å": 3.7, "film's_largest_move_Å": 3.3, "lesser_sites_passed": 2}, {"top_eV": 4.39, "top_is": "the highest point of a pull or a band, as no saddle converged", "neighbours_at_the_top_Å": "H 1.74, H 1.75, O 2.06, C 2.09", "next_site_eV": 0.67, "neighbours_there_Å": "H 1.76, H 1.77, C 2.09, C 2.22, O 2.29", "guest_moves_Å": 1.7, "film's_largest_move_Å": 2.2, "lesser_sites_passed": 2}, {"top_eV": 4.42, "top_is": "the highest point of a pull or a band, as no saddle converged", "neighbours_at_the_top_Å": "H 1.75, H 1.79, C 2.19, O 2.38, O 2.51", "next_site_eV": 3.58, "neighbours_there_Å": "H 1.75, H 1.77, C 2.13, H 2.34, O 2.48, O 2.93", "guest_moves_Å": 3.2, "film's_largest_move_Å": 4.4, "lesser_sites_passed": 1}, {"top_eV": 4.81, "top_is": "the highest point of a pull or a band, as no saddle converged", "neighbours_at_the_top_Å": "H 1.74, H 1.75, O 2.14, C 2.20, O 2.21", "next_site_eV": 3.67, "neighbours_there_Å": "H 1.78, H 1.78, H 2.06, C 2.15, O 2.52, O 2.57", "guest_moves_Å": 0.5, "film's_largest_move_Å": 1.4}, {"top_eV": 4.87, "top_is": "the highest point of a pull or a band, as no saddle converged", "neighbours_at_the_top_Å": "H 1.71, H 1.73, H 2.09, O 2.15, O 2.17, C 2.27, O 2.29", "next_site_eV": 1.14, "neighbours_there_Å": "H 1.82, H 1.84, O 1.88, O 1.93, C 2.17", "guest_moves_Å": 2.1, "film's_largest_move_Å": 4.7, "lesser_sites_passed": 1}, {"top_eV": 2.54, "neighbours_at_the_top_Å": "H 1.75, O 1.87, O 1.92, H 2.43, H 2.48, Si 2.67", "next_site_eV": 2.15, "neighbours_there_Å": "H 1.77, O 1.91, O 1.93, O 2.21, H 2.46, H 2.55", "guest_moves_Å": 1.4, "film's_largest_move_Å": 2.7, "lesser_sites_passed": 1}], "film's_bonds_changed_at_the_end": {"broken": {"Si–O": 2, "Si–C": 1, "C–H": 1}, "made": {"Si–C": 1, "Si–O": 1, "C–H": 2}}, "lasting_change_in_the_film_eV": -0.67}}, "cell 2": {"search": "353 pulls (139 of them drawing together atoms of the film that had lost a bond) and 7 bands met 321 sites and 12 converged saddles, in 25,534 force calls, of which the last 8,400 gained little or nothing.", "barrier_eV": {"r²SCAN": 4.97, "r²SCAN+rVV10": 4.93, "PBEsol": 4.62, "HSE06": 5.1, "DD-PBE0": 5.23}, "r²SCAN": {"lowest_site": {"film's_bonds_changed": {"broken": {"Si–O": 2, "C–H": 1}, "made": {"Si–C": 1}}, "neighbours_Å": "H 1.76, O 1.88, O 1.89, Si 2.60", "guest's_Bader_charge_e": 1.83, "cell's_moment_μB": 1.0, "guest's_Hirshfeld_moment_μB": 0.83, "highest_filled_level": {"over_the_film's_valence_edge_eV": 2.79, "share_on_the_guest": 0.65}, "lowest_empty_level": {"over_the_film's_valence_edge_eV": 4.85, "share_on_the_guest": 0.56}, "film's_strain_energy_eV": 11.55, "atoms_within_3.6_Å_of_the_guest_xyz": "H -0.62 -1.01 1.30; O 0.72 1.54 0.80; O -0.62 -0.59 -1.69; Si 2.48 -0.50 -0.60; H -2.50 -1.86 -0.13; Si -1.10 0.28 -2.98; H -0.14 -3.07 1.01; Si 2.20 2.30 0.67; H 0.71 1.96 -2.83; H -1.74 3.01 0.56; C 3.30 1.19 -0.35; H -0.13 -0.99 3.39; O -2.33 1.18 -2.40"}, "highest_top": {"distance_from_the_lowest_site_Å": 2.8, "film's_bonds_changed_since_then": {"made": {"Si–O": 1}}, "neighbours_Å": "H 1.73, O 1.85, Si 2.47", "guest's_Bader_charge_e": 1.36, "cell's_moment_μB": 1.0, "guest's_Hirshfeld_moment_μB": 0.85, "highest_filled_level": {"over_the_film's_valence_edge_eV": 2.33, "share_on_the_guest": 0.59}, "lowest_empty_level": {"over_the_film's_valence_edge_eV": 3.91, "share_on_the_guest": 0.61}, "film's_strain_energy_eV": 10.99, "atoms_within_3.6_Å_of_the_guest_xyz": "H 0.67 1.56 -0.36; O -1.83 0.09 0.20; Si 1.13 -0.77 2.06; H -0.75 -2.65 -0.43; O 2.14 -1.67 0.98; H 2.46 1.35 0.98; C 2.12 0.91 1.92; O -0.09 0.32 2.99; Si -2.75 0.71 -1.02; H -1.05 1.52 -2.57; O 1.87 -1.98 -1.68; Si 1.75 -2.72 -0.20; H -1.30 2.69 -1.28; C -1.81 1.99 -1.95; H 0.53 0.08 -3.29; C 0.01 -3.34 -0.03; H 1.64 1.87 -2.33; Si 0.75 1.72 2.87; O -0.06 2.83 1.97"}, "hops": [{"top_eV": 4.97, "top_is": "the highest point of a pull or a band, as no saddle converged", "neighbours_at_the_top_Å": "H 1.73, O 1.85, Si 2.47", "next_site_eV": 0.5, "neighbours_there_Å": "H 1.77, O 1.87, C 2.17, O 2.54, Si 2.57", "guest_moves_Å": 4.4, "film's_largest_move_Å": 6.1, "lesser_sites_passed": 8}, {"top_eV": 3.74, "neighbours_at_the_top_Å": "H 1.84, O 1.88, C 2.12, O 2.48, O 2.50", "next_site_eV": 0.66, "neighbours_there_Å": "O 1.89, O 1.89, H 1.97, C 2.16", "guest_moves_Å": 1.5, "film's_largest_move_Å": 5.7}, {"top_eV": 3.38, "top_is": "the highest point of a pull or a band, as no saddle converged", "neighbours_at_the_top_Å": "H 1.74, O 1.89, O 1.90, O 2.08, C 2.21", "next_site_eV": 0.65, "neighbours_there_Å": "H 1.80, O 1.85, O 1.90, C 2.19, Si 2.43", "guest_moves_Å": 0.3, "film's_largest_move_Å": 2.3}, {"top_eV": 3.09, "top_is": "the highest point of a pull or a band, as no saddle converged", "neighbours_at_the_top_Å": "O 1.88, O 1.91, H 2.22, H 2.46, Si 2.49, O 2.72", "next_site_eV": 0.57, "neighbours_there_Å": "O 1.86, O 1.89, O 1.90, H 2.33, Si 2.44", "guest_moves_Å": 1.6, "film's_largest_move_Å": 2.9}, {"top_eV": 2.99, "neighbours_at_the_top_Å": "H 1.84, O 1.91, O 1.93, O 2.28, Si 2.42", "next_site_eV": 0.44, "neighbours_there_Å": "H 1.76, O 1.86, C 2.15, Si 2.56", "guest_moves_Å": 2.4, "film's_largest_move_Å": 2.7, "lesser_sites_passed": 2}, {"top_eV": 2.84, "top_is": "the highest point of a pull or a band, as no saddle converged", "neighbours_at_the_top_Å": "H 1.73, C 2.07, H 2.42, H 2.61", "next_site_eV": 2.48, "neighbours_there_Å": "H 1.75, C 2.09, H 2.16", "guest_moves_Å": 3.4, "film's_largest_move_Å": 3.6, "lesser_sites_passed": 1}], "film's_bonds_changed_at_the_end": {"broken": {"Si–C": 1, "C–H": 1}, "made": {"Si–O": 2, "C–H": 1}}, "lasting_change_in_the_film_eV": -1.39}}, "cell 3": {"search": "441 pulls (179 of them drawing together atoms of the film that had lost a bond) and 7 bands met 386 sites and 3 converged saddles, in 33,345 force calls, of which the last 6,071 gained little or nothing.", "barrier_eV": {"r²SCAN+rVV10": 4.92, "PBEsol": 5.05, "HSE06": 5.27, "DD-PBE0": 5.25}, "r²SCAN": {"lowest_site": {"film's_bonds_changed": {"broken": {"Si–O": 4, "C–H": 2}, "made": {"Si–O": 1, "Si–H": 1, "Si–C": 1, "C–H": 1}}, "neighbours_Å": "O 1.89, O 1.90, O 1.91, Si 2.63", "guest's_Bader_charge_e": 2.14, "cell's_moment_μB": 1.0, "guest's_Hirshfeld_moment_μB": 0.73, "highest_filled_level": {"over_the_film's_valence_edge_eV": 3.35, "share_on_the_guest": 0.59}, "lowest_empty_level": {"over_the_film's_valence_edge_eV": 4.97, "share_on_the_guest": 0.56}, "film's_strain_energy_eV": 14.65, "atoms_within_3.6_Å_of_the_guest_xyz": "O 0.78 -1.69 -0.32; O -0.28 1.64 -0.91; O -1.73 -0.53 0.61; Si 1.69 0.98 1.76; H 2.40 0.89 -0.81; H 1.92 -0.08 -2.24; C 2.62 0.67 -1.87; Si -0.51 2.25 -2.42; Si 0.91 -2.97 -1.35; Si -2.79 -1.74 0.86; O 2.92 -0.12 1.87; H -1.97 2.79 0.95; H -1.30 -0.72 3.25; H 0.09 -1.79 3.11"}, "highest_top": {"distance_from_the_lowest_site_Å": 4.8, "film's_bonds_changed_since_then": {"broken": {"Si–O": 2, "Si–H": 1, "C–H": 1}, "made": {"Si–O": 3, "Si–H": 1}}, "neighbours_Å": "H 1.81, O 1.88, O 2.03, O 2.30", "guest's_Bader_charge_e": 1.92, "cell's_moment_μB": 1.0, "guest's_Hirshfeld_moment_μB": 1.55, "highest_filled_level": {"over_the_film's_valence_edge_eV": 3.75, "share_on_the_guest": 0.62}, "film's_strain_energy_eV": 14.96, "atoms_within_3.6_Å_of_the_guest_xyz": "H 0.13 0.52 -1.73; O -1.64 -0.76 0.51; O 0.95 -0.22 1.78; O 2.07 -0.98 -0.24; H 1.49 2.19 -0.40; Si 2.43 -0.73 1.42; O -1.76 2.44 0.41; C 0.92 3.06 -0.72; Si -2.74 -0.67 1.71; H -3.06 0.46 -1.40; Si 2.37 -1.85 -1.65; H 0.64 2.93 -1.76; H 1.35 -0.32 -3.21; Si -0.50 3.49 0.38"}, "hops": [{"top_eV": 4.93, "top_is": "the highest point of a pull or a band, as no saddle converged", "neighbours_at_the_top_Å": "H 1.75, O 1.86, O 1.88, H 2.21, O 2.36", "next_site_eV": 0.72, "neighbours_there_Å": "H 1.76, O 1.90, O 1.91, O 1.95, H 2.32", "guest_moves_Å": 2.2, "film's_largest_move_Å": 3.9, "lesser_sites_passed": 2}, {"top_eV": 4.92, "top_is": "the highest point of a pull or a band, as no saddle converged", "neighbours_at_the_top_Å": "H 1.76, O 1.86, O 1.87, O 2.16, H 2.27", "next_site_eV": 0.27, "neighbours_there_Å": "H 1.76, O 1.90, O 1.91, O 1.92, H 2.29", "guest_moves_Å": 2.3, "film's_largest_move_Å": 4.8, "lesser_sites_passed": 1}, {"top_is": "the highest point of a pull or a band, as no saddle converged", "neighbours_at_the_top_Å": "H 1.81, O 1.88, O 2.03, O 2.30", "next_site_eV": 0.19, "neighbours_there_Å": "H 1.75, O 1.87, O 1.92, Si 2.62, O 2.90", "guest_moves_Å": 3.1, "film's_largest_move_Å": 3.8, "lesser_sites_passed": 5}, {"top_eV": 4.7, "top_is": "the highest point of a pull or a band, as no saddle converged", "neighbours_at_the_top_Å": "H 1.70, H 1.75, O 1.88, O 1.89, C 2.88, Si 3.15", "next_site_eV": 0.36, "neighbours_there_Å": "H 1.74, O 1.88, O 1.90, Si 2.58", "guest_moves_Å": 0.3, "film's_largest_move_Å": 5.1, "lesser_sites_passed": 2}, {"top_eV": 4.72, "top_is": "the highest point of a pull or a band, as no saddle converged", "neighbours_at_the_top_Å": "H 1.76, O 1.96, H 2.06, O 2.57", "next_site_eV": 0.49, "neighbours_there_Å": "H 1.74, O 1.87, O 1.89, Si 2.59", "guest_moves_Å": 2.0, "film's_largest_move_Å": 2.8, "lesser_sites_passed": 1}, {"top_eV": 4.62, "top_is": "the highest point of a pull or a band, as no saddle converged", "neighbours_at_the_top_Å": "H 1.80, O 1.90, O 2.20", "next_site_eV": 3.34, "neighbours_there_Å": "H 1.75, O 1.83, H 2.08, C 2.17, O 2.25", "guest_moves_Å": 4.8, "film's_largest_move_Å": 4.5, "lesser_sites_passed": 2}], "film's_bonds_changed_at_the_end": {"broken": {"Si–O": 2, "Si–H": 1, "C–H": 3}, "made": {"Si–O": 4, "Si–H": 1, "C–H": 2}}, "lasting_change_in_the_film_eV": -4.5}}}, "doubts": ["Some of these results are doubtful; see the notes after them."], "notes_on_the_results": {"doubts": ["At the highest top in cell 1, in r²SCAN, r²SCAN+rVV10, PBEsol and HSE06, an electron lies in the film, away from the guest.", "The highest top in cell 1 is the highest point of a pull or a band, as no saddle converged, so it's rough.", "The highest top in cell 2 is the highest point of a pull or a band, as no saddle converged, so it's rough.", "At the highest top in cell 3, in HSE06 and DD-PBE0, much of the spin lies in the film, away from the guest.", "The highest top in cell 3 is the highest point of a pull or a band, as no saddle converged, so it's rough.", "In cell 3 the guest leaves the film damaged, so a lower way probably exists, which may be a collective one."]}, "run_times": ["further relaxations at one charge, in r²SCAN at the searches' cutoff, in our DFT code, 3 runs (144 atoms): 212 to 239 s each on one H100.", "a stretch of the search for hops, in r²SCAN at the searches' cutoff, in our DFT code, 10 runs (144 atoms): 668 to 4,258 s each on one H100.", "searches for saddles and their ends with a learned potential, and not DFT, 8 runs (144 atoms): 920 to 1,388 s each on one shared H100.", "relaxations of the film with the guest taken out, in r²SCAN at the searches' cutoff, in our DFT code, 4 runs (143 atoms): 363 to 1,163 s each on 4 vCPUs (AMD EPYC 9755).", "single points in r²SCAN, with the search for lower states, in our DFT code, 13 runs (143 to 144 atoms): 52 to 1,777 s each on 8 vCPUs (AMD EPYC 9755).", "single points in r²SCAN, then r²SCAN+rVV10, then PBEsol, with the search for lower states, in our DFT code, 8 runs (144 atoms): 231 to 380 s each on 8 vCPUs (AMD EPYC 9755).", "single points in HSE06, then DD-PBE0, with the search for lower states, in our DFT code, 8 runs (144 atoms): 29 to 64 s each on one H100."]}